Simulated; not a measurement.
{"formula": "C13H17BO3", "space_group": "P-1", "property": "electric field gradients and quadrupole couplings", "method": {"name": "r²SCAN+rVV10", "program": "dft", "known_error": "In our tests on 74 crystals, 83 quadrupole couplings of various elements lay typically 10% from the measured ones, and within 25% four times in five, though small ones can be far off."}, "notes": ["The gradients are for atoms at rest. Vzz is the tensor's principal value of largest size. A coupling is the size of eQVzz/h, for the isotope's tabulated quadrupole moment Q (Stone, IAEA, INDC(NDS)-0833, 2021). A site's number counts its element's sites in the structure's order.", "Our tests had no ²H. Where water or a CH₃, NH₃ or NH₄ group turns, a measured coupling is an average, and can be far smaller.", "The remaining notes are on the crystal's structure and ground state.", "In a crystal of molecules, the gap in r²SCAN+rVV10 was typically 35 to 45% narrower than by G₀W₀ in our tests."], "caution": "Some of these results are doubtful; see the notes after them.", "values": {"sites": {"C1": {"Vzz_1e21_V_per_m2": 5.17, "asymmetry": 0.2}, "C2": {"Vzz_1e21_V_per_m2": 3.38, "asymmetry": 0.04}, "C3": {"Vzz_1e21_V_per_m2": 3.4, "asymmetry": 0.11}, "C4": {"Vzz_1e21_V_per_m2": 2.74, "asymmetry": 0.25}, "C5": {"Vzz_1e21_V_per_m2": 0.51, "asymmetry": 0.89}, "C6": {"Vzz_1e21_V_per_m2": 3.89, "asymmetry": 0.38}, "C7": {"Vzz_1e21_V_per_m2": 3.34, "asymmetry": 0.14}, "C8": {"Vzz_1e21_V_per_m2": 0.6, "asymmetry": 0.6}, "C9": {"Vzz_1e21_V_per_m2": 4.02, "asymmetry": 0.1}, "C10": {"Vzz_1e21_V_per_m2": -0.68, "asymmetry": 0.92}, "C11": {"Vzz_1e21_V_per_m2": 3.24, "asymmetry": 0.06}, "C12": {"Vzz_1e21_V_per_m2": 0.63, "asymmetry": 0.54}, "C13": {"Vzz_1e21_V_per_m2": 4.1, "asymmetry": 0.16}, "H1": {"Vzz_1e21_V_per_m2": 2.79, "asymmetry": 0.05, "isotope": "2H", "quadrupole_coupling_size_MHz": 0.193, "highest_NQR_line_MHz": 0.147}, "H2": {"Vzz_1e21_V_per_m2": 2.38, "asymmetry": 0.04, "isotope": "2H", "quadrupole_coupling_size_MHz": 0.165, "highest_NQR_line_MHz": 0.125}, "H3": {"Vzz_1e21_V_per_m2": 2.8, "asymmetry": 0.03, "isotope": "2H", "quadrupole_coupling_size_MHz": 0.194, "highest_NQR_line_MHz": 0.146}, "H4": {"Vzz_1e21_V_per_m2": 2.81, "asymmetry": 0.03, "isotope": "2H", "quadrupole_coupling_size_MHz": 0.194, "highest_NQR_line_MHz": 0.147}, "H5": {"Vzz_1e21_V_per_m2": 2.89, "asymmetry": 0.04, "isotope": "2H", "quadrupole_coupling_size_MHz": 0.2, "highest_NQR_line_MHz": 0.152}, "H6": {"Vzz_1e21_V_per_m2": 2.71, "asymmetry": 0.03, "isotope": "2H", "quadrupole_coupling_size_MHz": 0.188, "highest_NQR_line_MHz": 0.142}, "H7": {"Vzz_1e21_V_per_m2": 2.85, "asymmetry": 0.03, "isotope": "2H", "quadrupole_coupling_size_MHz": 0.197, "highest_NQR_line_MHz": 0.149}, "H8": {"Vzz_1e21_V_per_m2": 2.81, "asymmetry": 0.03, "isotope": "2H", "quadrupole_coupling_size_MHz": 0.194, "highest_NQR_line_MHz": 0.147}, "H9": {"Vzz_1e21_V_per_m2": 2.83, "asymmetry": 0.02, "isotope": "2H", "quadrupole_coupling_size_MHz": 0.196, "highest_NQR_line_MHz": 0.148}, "H10": {"Vzz_1e21_V_per_m2": 2.82, "asymmetry": 0.03, "isotope": "2H", "quadrupole_coupling_size_MHz": 0.195, "highest_NQR_line_MHz": 0.147}, "H11": {"Vzz_1e21_V_per_m2": 2.74, "asymmetry": 0.03, "isotope": "2H", "quadrupole_coupling_size_MHz": 0.189, "highest_NQR_line_MHz": 0.143}, "H12": {"Vzz_1e21_V_per_m2": 2.85, "asymmetry": 0.03, "isotope": "2H", "quadrupole_coupling_size_MHz": 0.197, "highest_NQR_line_MHz": 0.149}, "H13": {"Vzz_1e21_V_per_m2": 2.77, "asymmetry": 0.06, "isotope": "2H", "quadrupole_coupling_size_MHz": 0.192, "highest_NQR_line_MHz": 0.147}, "H14": {"Vzz_1e21_V_per_m2": 2.81, "asymmetry": 0.03, "isotope": "2H", "quadrupole_coupling_size_MHz": 0.194, "highest_NQR_line_MHz": 0.147}, "H15": {"Vzz_1e21_V_per_m2": 2.82, "asymmetry": 0.02, "isotope": "2H", "quadrupole_coupling_size_MHz": 0.195, "highest_NQR_line_MHz": 0.147}, "H16": {"Vzz_1e21_V_per_m2": 2.87, "asymmetry": 0.06, "isotope": "2H", "quadrupole_coupling_size_MHz": 0.199, "highest_NQR_line_MHz": 0.152}, "H17": {"Vzz_1e21_V_per_m2": 2.74, "asymmetry": 0.02, "isotope": "2H", "quadrupole_coupling_size_MHz": 0.189, "highest_NQR_line_MHz": 0.143}, "B": {"Vzz_1e21_V_per_m2": 2.91, "asymmetry": 0.53, "Vzz_axis": "at 88° to its shortest bond (to O)", "isotope": "11B", "quadrupole_coupling_size_MHz": 2.85, "highest_NQR_line_MHz": 1.49}, "O1": {"Vzz_1e21_V_per_m2": -18.2, "asymmetry": 0.37, "isotope": "17O", "quadrupole_coupling_size_MHz": 11.3, "highest_NQR_line_MHz": 3.3}, "O2": {"Vzz_1e21_V_per_m2": 13.7, "asymmetry": 0.23, "isotope": "17O", "quadrupole_coupling_size_MHz": 8.49, "highest_NQR_line_MHz": 2.52}, "O3": {"Vzz_1e21_V_per_m2": 13.4, "asymmetry": 0.2, "isotope": "17O", "quadrupole_coupling_size_MHz": 8.27, "highest_NQR_line_MHz": 2.46}}}, "structure": {"cell": {"a": 6.433, "b": 9.606, "c": 10.249, "alpha": 104.66, "beta": 95.54, "gamma": 90.3}, "sites": [["C", "2i", 0.0052, 0.1675, 0.469], ["C", "2i", 0.0134, 0.5316, 0.7038], ["C", "2i", 0.0598, 0.3575, 0.3499], ["C", "2i", 0.0754, 0.7187, 0.5925], ["C", "2i", 0.256, 0.0497, 0.8477], ["C", "2i", 0.2241, 0.4948, 0.701], ["C", "2i", 0.2861, 0.6842, 0.5899], ["C", "2i", 0.313, 0.2724, 0.0371], ["C", "2i", 0.3312, 0.2059, 0.8875], ["C", "2i", 0.2725, 0.73, 0.0434], ["C", "2i", 0.3581, 0.5725, 0.6435], ["C", "2i", 0.3821, 0.8886, 0.2725], ["C", "2i", 0.4472, 0.7682, 0.1576], ["H", "2i", 0.0922, 0.5274, 0.2515], ["H", "2i", 0.1144, 0.8955, 0.4976], ["H", "2i", 0.1003, 0.041, 0.8796], ["H", "2i", 0.1524, 0.2589, 0.0584], ["H", "2i", 0.2214, 0.3265, 0.3488], ["H", "2i", 0.1304, 0.7055, 0.0843], ["H", "2i", 0.2484, 0.0056, 0.7385], ["H", "2i", 0.2344, 0.8559, 0.3016], ["H", "2i", 0.3613, 0.9849, 0.8965], ["H", "2i", 0.2424, 0.8199, -0.0024], ["H", "2i", 0.3538, 0.3873, 0.066], ["H", "2i", 0.3085, 0.6369, 0.9641], ["H", "2i", 0.3907, 0.7435, 0.5445], ["H", "2i", 0.4149, 0.2202, 0.1008], ["H", "2i", 0.3568, 0.9881, 0.2411], ["H", "2i", 0.5201, 0.5425, 0.6407], ["H", "2i", 0.502, 0.0897, 0.6391], ["B", "2i", 0.313, 0.3751, 0.7659], ["O", "2i", 0.1898, 0.141, 0.4842], ["O", "2i", 0.1922, 0.284, 0.8118], ["O", "2i", 0.4772, 0.642, 0.2114]], "relaxed_in": "r²SCAN+rVV10", "starting_structure": "a measured one from the Crystallography Open Database"}, "ground_state": {"method": "r²SCAN+rVV10", "program": "dft", "energy_above_hull_meV_per_atom": 165, "magnetic_order": "none"}, "notes_on_the_results": {"notes": ["By Löwdin's projections, B's p orbital along the axis of Vzz holds 0.50 electrons, and the two across it 0.66 each on average. These counts move charge from anions to cations, so they compare only between sites with like neighbours, and to about 0.03 electron. In our tests an imbalance of under 0.2 electron followed the gradient poorly.", "Where the asymmetry is near 1, Vzz's sign and axis say little.", "The remaining notes are on the crystal's structure and ground state.", "Its volume ends 8% smaller than in the measured structure from which it began. The calculation leaves out thermal and zero-point expansion."]}, "run_times": {"this_property": ["r²SCAN+rVV10 single point with electric field gradients (68 atoms, 72 k-points): 22 s on 16 vCPUs (AMD EPYC).", "r²SCAN+rVV10 single point (68 atoms, 72 k-points): 35 s on 16 vCPUs (AMD EPYC).", "Together these used 15 vCPU-minutes."]}}